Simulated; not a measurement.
{"formula": "Y4RuZn3", "space_group": "Pmmm", "property": "relaxed structure and formation energy", "method": {"name": "r²SCAN", "program": "dft", "known_error": "On alloys and other crystals with few anions or none in our tests, it missed measured formation enthalpies by 0.05 eV per atom and volumes by 1.5% on average. Its competing phases and elements may have used any of our builds. Put on one zero, their energies agreed within 0.13 meV per atom in nine of ten, but about one magnetic run in fifty ended in another state."}, "notes": ["A learned potential took the relaxation's first steps, and DFT finished it. No distortion of lower symmetry was looked for, except any that an order of spins or orbitals brings, so the crystal may be unstable against one.", "The hull is built from a list of measured and predicted phases of these elements, in the same method. Most of those were relaxed by a learned potential and then loosely by DFT, which in a few left the potential's cell as it was.", "In our tests the cohesive energies of 22 transition metals missed by 0.4 eV per atom on average, and a compound carries its elements' errors in proportion.", "The states at the Fermi level are averaged over about 0.1 eV.", "A label such as Y1 counts that element's sites, in the structure's order.", "The formation energy is relative to hcp Y (ferromagnetic in r²SCAN, unlike the real metal; the moments lower that metal by about 40 meV per Y atom), hcp Ru and hcp Zn.", "Our list of phases has no other structure of this formula, so none was compared."], "structure": {"cell": {"a": 3.509, "b": 4.999, "c": 9.944}, "sites": [["Y", "1a", 0, 0, 0], ["Y", "1c", 0, 0, 0.5], ["Y", "2r", 0, 0.5, 0.2345], ["Ru", "1f", 0.5, 0.5, 0], ["Zn", "1h", 0.5, 0.5, 0.5], ["Zn", "2s", 0.5, 0, 0.2512]], "relaxed_in": "r²SCAN", "before_relaxation": {"source": "a guess, made by putting other elements into another crystal's structure, and relaxing or resizing it with learned potentials", "space_group": "Pmmm", "cell": {"a": 3.524, "b": 5.006, "c": 9.906}, "sites": [["Y", "1a", 0, 0, 0], ["Y", "1c", 0, 0, 0.5], ["Y", "2r", 0, 0.5, 0.2347], ["Ru", "1f", 0.5, 0.5, 0], ["Zn", "1h", 0.5, 0.5, 0.5], ["Zn", "2s", 0.5, 0, 0.2498]]}}, "values": {"formation_energy_eV_per_atom": -0.393, "energy_above_hull_meV_per_atom": 10, "cohesive_energy_eV_per_atom": 3.79, "band_gap_eV": 0.0, "states_at_fermi_level_per_eV_per_atom": 0.73, "unenhanced_sommerfeld_coefficient_mJ_per_K2_per_mol_of_atoms": 1.71, "density_g_per_cm3": 6.22, "volume_Å3_per_atom": 21.8, "magnetic_order": "none", "dimensions_of_bonding": 3, "is_polar": false, "nearest_neighbours_Å": {"Y–Ru": 2.92, "Y–Zn": 3.03}, "neighbours": {"Y1": "4 Zn at 3.05 Å, 4 Ru at 3.05 Å and 6 Y (4 at 3.42 and 2 at 3.51 Å)", "Y2": "8 Zn (4 at 3.03 and 4 at 3.05 Å) and 6 Y (2 at 3.51 and 4 at 3.64 Å)", "Y3": "2 Ru at 2.92 Å, 6 Zn (4 at 3.06 and 2 at 3.17 Å) and 6 Y (2 at 3.42, 2 at 3.51 and 2 at 3.64 Å)", "Ru": "8 Y (4 at 2.92 and 4 at 3.05 Å), 2 Ru at 3.51 Å and 4 Zn at 3.53 Å", "Zn1": "8 Y (4 at 3.05 and 4 at 3.17 Å)", "Zn2": "8 Y (2 at 3.03, 2 at 3.05 and 4 at 3.06 Å), 4 Zn (2 at 3.51 and 2 at 3.52 Å) and 2 Ru at 3.53 Å"}, "lowest_mixture_of_other_formulas": [{"formula": "Y6RuZn5", "space_group": "Cmmm", "share_of_atoms": 0.5, "formation_energy_eV_per_atom": -0.405, "structure_is_from": "Alexandria"}, {"formula": "Y3RuZn2", "space_group": "Cmmm", "share_of_atoms": 0.5, "formation_energy_eV_per_atom": -0.401, "structure_is_by_analogy": true}], "energy_above_that_mixture_meV_per_atom": 10}, "notes_on_the_results": {"notes": ["The relaxed crystal is itself among the listed phases, one built by analogy with a form of Y₄RuRh₃.", "No lower state came from starting with parallel spins."]}, "run_times": {"relaxation_and_ground_state": ["The learned potential PET-MAD, first guess at the structure, which DFT may not use (8 atoms): 18 s on 4 vCPUs (AMD EPYC).", "r²SCAN single point, 5 runs (8 atoms): from 9 s (180 k-points, light settings) to 19 s (512 k-points) on 4 vCPUs (AMD EPYC), summing to 74 s.", "r²SCAN relaxation, 2 runs (8 atoms, 4 steps): 9 s (216 k-points) and 11 s (512 k-points) on 16 vCPUs (AMD EPYC).", "r²SCAN single point with band energies (8 atoms, 252 k-points, bands at 240 k-points): 7 s on 16 vCPUs (AMD EPYC).", "Together these used 13 vCPU-minutes."]}}